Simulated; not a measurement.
{"formula": "TlPaWO6", "space_group": "Imma", "property": "orbital make-up of the electronic states", "method": {"name": "r²SCAN, with Löwdin's projections of the states", "program": "our DFT code", "known_error": "In our tests on 61 crystals, our DFT code and VASP agreed within 0.05 eV on a centre and 1 point on a share nine times in ten, but another choice of orbitals often changes a share by 10 to 60% of itself, and typically moves a centre by 0.1 eV, or by 0.3 for an early metal's d and 0.7 for a metal's p."}, "notes": ["Our DFT code projects the states on free atoms' orbitals, made orthogonal by Löwdin's method, and our own script averages over energy, so counts and shares are approximate.", "A shell's centre is the mean energy of the middle 80% of its filled states, over all its element's atoms, and its marks are the means around their 10% and 90% points. Its count includes its share of the bonds, so a formally empty shell has one too.", "What a shell has below the lowest energy that is counted, as in the 2s bands of N, O and F, is left out, so its count can be short.", "Energies are from the valence-band top, and states are counted down to −12 eV, or −17 for Tl 6s. A shell may have gaps between its marks, so its centre is a mean and needn't be a level. Weight in a distant band can pull a mark far out, and the centre too.", "In reality the 5f states of Pa are much changed by spin–orbit coupling and by correlation, which are left out, so their figures are only a rough guide.", "The shares of the highest filled and the lowest empty state are means over any states that are degenerate with them. Those within 0.3 eV can differ, since a flatter band nearby can outweigh that state.", "The rest of the states lies in shells that aren't named, such as most elements' outer s, or in no orbital, as between the atoms. Most metals' empty p shells aren't projected on, so their neighbours' counts and shares take in part of that weight.", "The d shell of Pa is wide enough to take in part of the neighbours' states, so its weight in the filled states can be too high.", "These states are calculated without spin–orbit coupling, which would split Tl 6p and W 5d.", "The remaining notes are on the crystal's structure and ground state.", "Few compounds of Pa have been made, so a missing competing phase is likelier than usual.", "Where empty 5f levels set the gap, that in r²SCAN can be far narrower than a hybrid functional's, and we haven't tested it against measurement.", "With spin–orbit coupling a gap in r²SCAN is usually too narrow, so it needn't be nearer the real one than the gap without."], "values": {"filled_shells": {"Tl 6s": {"electrons_per_atom": 1.9, "centre_eV": -3.47, "lower_mark_eV": -4.9, "upper_mark_eV": -1.5}, "Tl 6p": {"electrons_per_atom": 0.4, "centre_eV": -2.46, "lower_mark_eV": -4.6, "upper_mark_eV": -0.8}, "Pa 6d": {"electrons_per_atom": 1.6, "centre_eV": -3.18, "lower_mark_eV": -5.0, "upper_mark_eV": -1.4}, "Pa 5f": {"electrons_per_atom": 1.5, "centre_eV": -1.83, "lower_mark_eV": -3.8, "upper_mark_eV": -0.7}, "W 5d": {"electrons_per_atom": 3.0, "centre_eV": -4.27, "lower_mark_eV": -5.6, "upper_mark_eV": -2.5}, "O 2p": {"electrons_per_atom": 4.7, "centre_eV": -2.24, "lower_mark_eV": -4.7, "upper_mark_eV": -0.6}}, "shares_within_0.3_eV_of_the_valence_band_top_percent": {"O 2p": 90, "Pa 5f": 3, "Tl 6s": 1, "Tl 6p": 1, "the rest": 4}, "shares_within_0.3_eV_of_the_conduction_band_bottom_percent": {"W 5d": 58, "Pa 5f": 23, "O 2p": 14, "Tl 6p": 2, "Pa 6d": 1, "the rest": 2}, "shares_of_the_highest_filled_state_percent": {"O 2p": 89, "Tl 6s": 3, "Pa 5f": 2, "Tl 6p": 1, "the rest": 4}, "shares_of_the_lowest_empty_state_percent": {"W 5d": 58, "Pa 5f": 27, "O 2p": 11, "Tl 6p": 3, "the rest": 1}}, "structure": {"cell": {"a": 7.377, "b": 7.851, "c": 11.015}, "sites": [["Tl", "4e", 0, 0.25, 0.6762], ["Pa", "4a", 0, 0, 0], ["W", "4c", 0.25, 0.25, 0.25], ["O", "4e", 0, 0.25, 0.2954], ["O", "4e", 0, 0.25, 0.9154], ["O", "16j", 0.2007, 0.0765, 0.1332]], "relaxed_in": "r²SCAN", "starting_structure": "a calculated one from the Alexandria database"}, "ground_state": {"method": "r²SCAN", "program": "our DFT code", "energy_above_hull_meV_per_atom": 79, "magnetic_order": "none"}, "run_times": {"this_property": ["Our DFT code, r²SCAN single point with density of states (18 atoms, 5×5×5 k-mesh, 11×11×11 k-mesh for the density of states): 1.9 min on 16 vCPUs (Intel Xeon)."]}}